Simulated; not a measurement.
{"formula": "AgInF4", "space_group": "P2_1/c", "property": "Bader charges", "method": {"name": "r²SCAN, with Bader's analysis of the density", "program": "our DFT code", "known_error": "In our tests on over 100 crystals, our DFT code's and VASP's mean charges of an element differed by 0.01 e in the median, and by about 0.3 e at most, in perchlorates, where our DFT code's match a calculation with all the electrons."}, "notes": ["A Bader charge is not an oxidation state: in a salt it's usually smaller, and in an alloy it also counts how the atoms share the space.", "Our own script averages the atoms' charges, and gives any maximum of the density on a bond between two like atoms of a non-metal or metalloid to those atoms.", "The remaining notes are on the crystal's structure and ground state.", "r²SCAN puts Cu's and Ag's filled d levels too high, so such a compound's gap is typically 1 to 2 eV too narrow, and can close."], "structure": {"cell": {"a": 5.882, "b": 5.336, "c": 5.649, "beta": 97.83}, "sites": [["Ag", "2a", 0, 0, 0], ["In", "2d", 0.5, 0, 0.5], ["F", "4e", 0.1866, 0.1479, 0.3856], ["F", "4e", 0.384, 0.6804, 0.2945]], "relaxed_in": "r²SCAN", "starting_structure": "a calculated one from the Open Quantum Materials Database"}, "values": {"mean_charges_e": {"Ag": 0.82, "In": 2.2, "F": -0.76}, "mean_basin_volumes_Å3": {"Ag": 20.1, "In": 11.2, "F": 14.1}}, "ground_state": {"method": "r²SCAN", "program": "our DFT code", "energy_above_hull_meV_per_atom": 18, "magnetic_order": "none"}, "run_times": {"this_property": ["Our DFT code, r²SCAN single point with Bader charges (12 atoms, 224 k-points): 23 s on 4 vCPUs (AMD EPYC)."]}}